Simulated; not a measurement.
{"formula": "Cu5PdS4", "space_group": "Pmmn", "property": "relaxed structure and formation energy", "method": {"name": "r²SCAN", "program": "dft", "known_error": "On compounds other than oxides and halides in our tests, it missed measured formation enthalpies by 0.06 eV per atom and volumes by 1.6% on average. Its competing phases and elements may have used any of our builds. Put on one zero, their energies agreed within 0.13 meV per atom in nine of ten, but about one magnetic run in fifty ended in another state."}, "notes": ["A learned potential took the relaxation's first steps, and DFT finished it. No distortion of lower symmetry was looked for, except any that an order of spins or orbitals brings, so the crystal may be unstable against one.", "The hull is built from a list of measured and predicted phases of these elements, in the same method. Most of those were relaxed by a learned potential and then loosely by DFT, which in a few left the potential's cell as it was.", "In our tests the cohesive energies of 22 transition metals missed by 0.4 eV per atom on average, and a compound carries its elements' errors in proportion.", "The states at the Fermi level are averaged over about 0.1 eV.", "A label such as Cu1 counts that element's sites, in the structure's order.", "Our list of phases has no other structure of this formula, so none was compared."], "structure": {"origin_choice": 2, "cell": {"a": 7.304, "b": 8.234, "c": 5.266}, "sites": [["Cu", "2a", 0.25, 0.25, 0.2386], ["Cu", "8g", 0.0577, 0.5773, 0.2781], ["Pd", "2b", 0.25, 0.75, 0.6357], ["S", "4e", 0.25, 0.0411, 0.5597], ["S", "4f", 0.5139, 0.25, 0.0367]], "relaxed_in": "r²SCAN", "before_relaxation": {"source": "a calculated one from the Alexandria database", "space_group": "Pmmn", "origin_choice": 2, "cell": {"a": 7.323, "b": 8.3, "c": 5.317}, "sites": [["Cu", "2a", 0.25, 0.25, 0.2389], ["Cu", "8g", 0.0615, 0.5771, 0.2803], ["Pd", "2b", 0.25, 0.75, 0.6419], ["S", "4e", 0.25, 0.0427, 0.5652], ["S", "4f", 0.5148, 0.25, 0.0334]]}}, "values": {"formation_energy_eV_per_atom": -0.205, "energy_above_hull_meV_per_atom": 90, "cohesive_energy_eV_per_atom": 3.74, "band_gap_eV": 0.0, "states_at_fermi_level_per_eV_per_atom": 0.48, "unenhanced_sommerfeld_coefficient_mJ_per_K2_per_mol_of_atoms": 1.14, "density_g_per_cm3": 5.79, "volume_Å3_per_atom": 15.84, "magnetic_order": "none", "dimensions_of_bonding": 3, "is_polar": false, "nearest_neighbours_Å": {"Cu–S": 2.2, "Pd–S": 2.43}, "neighbours": {"Cu1": "4 S (2 at 2.20 and 2 at 2.41 Å) [CuS₄ tetrahedron, angles 91 to 122°]", "Cu2": "4 S (3 at 2.21 to 2.42 and 1 at 3.03 Å), 1 Pd at 2.75 Å and 3 Cu (1 at 2.79, 1 at 2.81 and 1 at 2.84 Å)", "Pd": "4 S (2 at 2.43 and 2 at 2.44 Å) and 4 Cu at 2.75 Å", "S1": "5 Cu (2 at 2.26, 1 at 2.41 and 2 at 2.42 Å) and 1 Pd at 2.43 Å", "S2": "5 Cu (1 at 2.20, 2 at 2.21 and 2 at 3.03 Å) and 1 Pd at 2.44 Å"}, "lowest_mixture_of_other_formulas": [{"formula": "Cu3S2", "space_group": "P-42_1m", "share_of_atoms": 0.778, "formation_energy_eV_per_atom": -0.267, "structure_is_by_analogy": true}, {"formula": "PdS", "space_group": "P4_2/m", "share_of_atoms": 0.178, "formation_energy_eV_per_atom": -0.467, "structure_is_from": "the Materials Project"}, {"formula": "PdCu3", "space_group": "P4/mmm", "share_of_atoms": 0.044, "formation_energy_eV_per_atom": -0.102, "structure_is_from": "the Materials Project"}], "energy_above_that_mixture_meV_per_atom": 90}, "notes_on_the_results": {"notes": ["Through its 4 S, Cu1 shares edges with 4 Cu, and corners with 8 Cu (Cu–S–Cu 99 to 119°) and 4 Pd. Through its 4 S, Cu2 shares edges with 3 Cu and 1 Pd, and corners with 10 Cu (Cu–S–Cu 77 to 156°) and 2 Pd. Through its 4 S, Pd shares edges with 4 Cu, and corners with 12 Cu.", "The formation energy is relative to fcc Cu, fcc Pd (ferromagnetic in r²SCAN, unlike the real metal; the moments lower that metal by about 10 meV per Pd atom) and orthorhombic S₈.", "No lower state came from starting with parallel or opposed spins."]}, "run_times": {"relaxation_and_ground_state": ["The learned potential PET-MAD, first guess at the structure, which DFT may not use (20 atoms): 16 s on 4 vCPUs (AMD EPYC).", "r²SCAN single point, 4 runs (20 atoms): from 27 s (120 k-points, light settings) to 47 s (36 k-points, spin-polarised) on 4 vCPUs (Intel Xeon), summing to 2.3 min.", "r²SCAN single point, 9 runs: from 13 s (20 atoms, 120 k-points, spin-polarised, light settings) to 1.7 min (40 atoms, 60 k-points, spin-polarised, light settings) on 16 vCPUs (Intel Xeon), summing to 6.8 min.", "r²SCAN relaxation (20 atoms, 128 k-points, 7 steps): 44 s on 16 vCPUs (Intel Xeon).", "r²SCAN single point with band energies (20 atoms, 144 k-points, bands at 145 k-points): 42 s on 16 vCPUs (Intel Xeon).", "Together these used 2.4 vCPU-hours."]}}